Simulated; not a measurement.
{"formula": "Sr2.2Ba0.8V2O8", "space_group": "R-3m", "property": "random alloy", "of": {"alloy": "(Sr1-xBax)3V2O8", "x": 0.267}, "method": {"name": "r²SCAN on a special quasirandom cell of 130 atoms, at 0 K and without the entropy of mixing; the gap is HSE06's without spin–orbit coupling, self-consistent on one k-point, plus what a dense mesh adds in the end members, and with degenerate band edges averaged", "program": "The DFT code, and icet 4.0 for the arrangement"}, "notes": ["A point with no name holds a band edge of an end member, and in the alloy may lie on a valley's slope.", "The distances are means over each shared site's 6 or 10 nearest atoms in the structure that is given, and leave out any bond that the cell has formed since.", "Ba is spread evenly over 2 kinds of site, though real atoms may prefer one.", "The formation energy is relative to fcc Sr (ferromagnetic in r²SCAN, unlike the real metal; the moments lower that metal by about 8 meV per Sr atom), bcc Ba, bcc V and O₂ molecules.", "Coordinates of k are in the reciprocal axes of the conventional cell."], "caution": "Some of these results are doubtful; see the notes after them.", "structure": {"cell": {"a": 5.674, "c": 20.401}, "sites": [[{"Sr": 0.733, "Ba": 0.267}, "3a", 0, 0, 0], [{"Sr": 0.733, "Ba": 0.267}, "6c", 0, 0, 0.2028], ["V", "6c", 0, 0, 0.4065], ["O", "6c", 0, 0, 0.324], ["O", "18h", 0.1635, 0.8365, 0.5656]], "relaxed_in": "r²SCAN", "starting_structure": "one between the relaxed Sr3V2O8 and Ba3V2O8, both begun in the structure of Sr3V2O8, which is a measured one from the Crystallography Open Database"}, "values": {"band_gap_eV": 5.33, "band_gap_with_spin_orbit_eV": 5.33, "gap_type": "indirect", "valence_top_at": "zone-boundary point k = (0, 0, 1.5)", "conduction_bottom_at": "zone-boundary point k = (0.5, 0, 0.5)", "least_direct_gap_eV": 5.56, "gaps_to_the_conduction_edge_at_other_points_eV": {"near k = (0.38, 0, 1.13)": 5.42, "Γ": 5.62}, "bowing_at_this_x_eV": null, "end_members_gaps_in_this_structure_eV": {"Sr3V2O8": 5.29, "Ba3V2O8": 5.38}, "mixing_energy_meV_per_atom": 5.6, "interaction_parameter_eV_per_shared_site": 0.125, "formation_energy_eV_per_atom": -3.125, "density_g_per_cm3": 4.66, "volume_Å3_per_atom": 14.59, "volume_above_vegards_law_percent": 0.4, "mean_lengths_of_the_given_structures_bonds_Å": {"Sr–O": 2.74, "Ba–O": 2.82}}, "ground_state": {"method": "r²SCAN", "program": "dft", "energy_above_hull_meV_per_atom": 6}, "notes_on_the_results": {"notes": ["The cell didn't keep the structure that is given, since the atoms of one kind of site moved 0.18 Å together, so its values are those of a distorted form.", "The bowing has no value, since the cell left the end members' symmetry. Taken as they stand, the gaps would give −0.03 eV.", "The structure is the supercell's average, in Sr3V2O8's symmetry, and the atoms lie up to 0.49 Å from its sites. A learned potential took the relaxation's first steps, and DFT finished it."], "on_the_method": {"known_error": "In our tests on 35 oxides of early transition metals to which it gave over 4 eV, HSE06's gap was always wider than the measured one, mostly an edge of absorption, by 1.0 eV on average."}}, "run_times": {"this_property": ["r²SCAN single point, 3 runs (13 atoms): from 5 s (245 k-points) to 9 s (80 k-points) on 4 vCPUs, summing to 23 s.", "r²SCAN relaxation (13 atoms, 4×4×4 k-mesh, 7 steps): 12 s on 4 vCPUs (AMD EPYC).", "r²SCAN single point with band energies, 4 runs (13 atoms): from 5 s (4×4×4 k-mesh, bands at 11 k-points) to 6 s (4×4×4 k-mesh, bands at 44 k-points) on 4 vCPUs, summing to 22 s.", "The learned potential PET-OMat, first guess at the structure, which DFT may not use (13 atoms): 11 s on 4 vCPUs (AMD EPYC).", "r²SCAN single point, 3 runs (13 atoms): from 8 s (196 k-points) to 13 s (80 k-points) on 4 vCPUs (AMD EPYC), summing to 30 s.", "r²SCAN relaxation (13 atoms, 50 k-points, 6 steps): 10 s on 4 vCPUs (AMD EPYC).", "r²SCAN relaxation (130 atoms, 2×2×2 k-mesh, 5 steps): 2.5 min on 16 vCPUs (AMD EPYC).", "r²SCAN single point with band energies, 4 runs (13 atoms): from 7 s (10 k-points, bands at 4 k-points) to 11 s (4×4×4 k-mesh, bands at 38 k-points) on 4 vCPUs (AMD EPYC), summing to 39 s.", "r²SCAN single point with band energies (130 atoms, 1 k-point, bands at 8 k-points): 64 s on 16 vCPUs (AMD EPYC).", "The learned potential PET-MAD, relaxations of the shaken end members, with the choice of their supercell (130 atoms): 3.1 min on 4 vCPUs (AMD EPYC).", "HSE06 single point with band energies, 2 runs (13 atoms, bands at 4 k-points): 14 s (36 k-points) and 27 s (10 k-points) on 16 vCPUs (AMD EPYC).", "HSE06 single point with band energies, 2 runs (13 atoms, bands at 4 k-points): 12 s (25 k-points) and 27 s (10 k-points) on 16 vCPUs (AMD EPYC).", "icet and the learned potential PET-MAD, search for a special quasirandom structure, and its relaxation to start DFT from (130 atoms): 4.0 min on 4 vCPUs (AMD EPYC).", "r²SCAN+SOC single point with band energies (13 atoms, 10 k-points, bands at 4 k-points): 10 s on 4 vCPUs (Intel Xeon).", "r²SCAN+SOC single point with band energies (13 atoms, 10 k-points, bands at 4 k-points): 15 s on 4 vCPUs (AMD EPYC).", "HSE06 single point with unfolded bands (130 atoms, 1 k-point, bands at 4 k-points): 2.0 h on 16 vCPUs (AMD EPYC).", "Together these used 34 vCPU-hours.", "Its runs, timed or not, include those on its pure end members."]}}